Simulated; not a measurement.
{"formula": "Y5Mn2Te2", "space_group": "Cmcm", "property": "a calculation that gave no result", "of": {"calculation": "a search for hops in a learned potential", "settings": {"ion": "Y", "by": "interstitial"}}, "method": {"name": "a search for hops in a learned potential, for the crystal as relaxed in r²SCAN+rVV10", "program": "UPET 0.3.1, and the DFT code"}, "notes": ["The remaining notes are on the crystal's structure and ground state.", "r²SCAN+rVV10 can give a metal moments that are too large, or that the real one lacks, and can choose the wrong order."], "caution": "The crystal's structure or ground state is in some doubt; see the notes after the results.", "structure": {"cell": {"a": 3.92, "b": 15.529, "c": 15.565}, "sites": [["Y", "4c", 0, 0.1066, 0.25], ["Y", "8f", 0, 0.247, 0.6178], ["Y", "8f", 0, 0.4661, 0.1115], ["Mn", "4c", 0, 0.3166, 0.25], ["Mn", "4c", 0, 0.9105, 0.25], ["Te", "8f", 0, 0.1154, 0.0376]], "relaxed_in": "r²SCAN+rVV10", "starting_structure": "a calculated one from the Open Quantum Materials Database"}, "ground_state": {"method": "r²SCAN+rVV10", "program": "dft", "energy_above_hull_meV_per_atom": 15, "magnetic_order": "antiferromagnetic"}, "notes_on_the_results": {"notes": ["No barrier is given for interstitial Y, since the learned potential PET-OMat doesn't keep the perfect crystal's structure, but moves its atoms by up to 0.4 Å. So DFT had no sound path to calculate. Within one search, any second potential only recalculates the energies, with no atom moved, and its figures aren't given here.", "The remaining notes are on the crystal's structure and ground state.", "The crystal's relaxation moved far from the starting structure.", "In its magnetic order, a distortion shifts atoms by up to 0.01 Å, which is averaged out in the structure that is given."]}, "run_times": {"this_calculation": ["The learned potential PET-OMat, relaxations and nudged elastic bands for an interstitial's hops, unfinished (109 atoms): 18 s on 16 vCPUs (Intel Xeon)."]}}